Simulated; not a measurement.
{"formula": "ZrTe2S6", "space_group": "C2/m", "property": "electric field gradients and quadrupole couplings", "method": {"name": "r²SCAN+rVV10", "program": "dft", "known_error": "In our tests on 74 crystals, 83 quadrupole couplings of various elements lay typically 10% from the measured ones, and within 25% four times in five, though small ones can be far off."}, "notes": ["The gradients are for atoms at rest. Vzz is the tensor's principal value of largest size. A coupling is the size of eQVzz/h, for the isotope's tabulated quadrupole moment Q (Stone, IAEA, INDC(NDS)-0833, 2021). A site's number counts its element's sites in the structure's order.", "Spin–orbit coupling is left out, which can move the gradients at and beside Te. In our tests it moved some heavy elements' by next to nothing, and Bi's in Bi₂Se₃ by over half.", "The remaining notes are on the crystal's structure and ground state.", "Without spin–orbit coupling, a narrow gap in r²SCAN+rVV10 of a compound of Sb, Te, Hg or Tl can be too wide as well as too narrow."], "values": {"sites": {"Zr": {"Vzz_1e21_V_per_m2": -2.48, "asymmetry": 0.73, "isotope": "91Zr", "quadrupole_coupling_size_MHz": 10.5, "highest_NQR_line_MHz": 2.92}, "Te": {"Vzz_1e21_V_per_m2": 3.1, "asymmetry": 0.14}, "S1": {"Vzz_1e21_V_per_m2": -11.0, "asymmetry": 0.03, "Vzz_axis": "towards a neighbouring Zr", "isotope": "33S", "quadrupole_coupling_size_MHz": 18.5, "highest_NQR_line_MHz": 9.26}, "S2": {"Vzz_1e21_V_per_m2": -1.62, "asymmetry": 0.68, "Vzz_axis": "along c (towards a neighbouring Te)", "isotope": "33S", "quadrupole_coupling_size_MHz": 2.72, "highest_NQR_line_MHz": 1.46}, "S3": {"Vzz_1e21_V_per_m2": 11.4, "asymmetry": 0.1, "Vzz_axis": "towards a neighbouring Te", "isotope": "33S", "quadrupole_coupling_size_MHz": 19.2, "highest_NQR_line_MHz": 9.61}}}, "structure": {"cell": {"a": 12.099, "b": 3.748, "c": 10.623, "beta": 113.85}, "sites": [["Zr", "2a", 0, 0, 0], ["Te", "4i", 0.3335, 0, 0.669], ["S", "4i", -0.0046, 0, 0.24], ["S", "4i", 0.336, 0, 0.4157], ["S", "4i", 0.3385, 0, 0.9173]], "relaxed_in": "r²SCAN+rVV10", "starting_structure": "a calculated one from the Alexandria database"}, "ground_state": {"method": "r²SCAN+rVV10", "program": "dft", "energy_above_hull_meV_per_atom": 103, "magnetic_order": "none"}, "notes_on_the_results": {"notes": ["By Löwdin's projections, S1's p orbital along the axis of Vzz holds 1.70 electrons, and the two across it 1.44 each on average; S2's p orbital along the axis of Vzz holds 1.53 electrons, and the two across it 1.49 each on average; S3's p orbital along the axis of Vzz holds 1.35 electrons, and the two across it 1.63 each on average. These counts move charge from anions to cations, so they compare only between sites with like neighbours, and to about 0.03 electron. In our tests such counts followed large changes of a gradient, but not always those of about 10%."]}, "run_times": {"this_property": ["r²SCAN+rVV10 single point with electric field gradients (9 atoms, 180 k-points): 25 s on 4 vCPUs (AMD EPYC).", "r²SCAN+rVV10 single point (9 atoms, 180 k-points): 21 s on 4 vCPUs (AMD EPYC).", "Together these used 3.1 vCPU-minutes."]}}